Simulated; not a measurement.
{"formula": "MgO", "space_group": "Fm-3m", "property": "the gap's shift by zero-point motion and by warming, and its slope", "method": {"name": "the gap with temperature, starting from the crystal as relaxed in r²SCAN", "program": "VASP 6.6.1; our DFT code; the learned potential PET-OMAD; the learned potential PET-MAD", "settings": {"functional": "r2SCAN"}, "run_in": "r²SCAN", "by_quantity": ["band gap: r²SCAN's gap plus its shift to 300 K, by r²SCAN's harmonic phonons, and in part a learned potential's expansion of a structure that it relaxed and DFT didn't", "slope of the gap with temperature, zero-point shift of the gap: r²SCAN's harmonic phonons, and in part a learned potential's expansion of a structure that it relaxed and DFT didn't"], "in_general": "Second-order perturbation theory (Allen, Heine and Cardona, non-adiabatic) shifts the ground state's band edges by PBEsol's or r²SCAN's harmonic phonons, corrected for long polar waves. Thermal expansion comes from a learned potential, which relaxes the crystal itself, and its effect from the ground state's method. Anharmonicity, spin–orbit coupling and excitons are omitted. PBE's zero-point shifts mostly lie within 25% of measured ones (Miglio and others, 2020), and slopes are usually too gentle. A run that names no functional takes r²SCAN where the tool allows that for the crystal, and otherwise PBEsol. In our tests on 15 crystals, r²SCAN's zero-point shifts were 40% over measured ones at the median. PBEsol's shifts are ABINIT's or Quantum ESPRESSO 7.5's, with our own pseudopotentials. r²SCAN's are VASP's, from displaced supercells. Our scripts join the sums and work out α, the expansion, supercells' force constants and, outside ABINIT, the longest waves."}, "caution": "Some of these results are doubtful; see the notes after them.", "values": {"zero-point_shift_of_the_gap_with_r²SCAN's_phonons_in_meV": -686, "shift_of_the_gap_at_300_K_from_the_static_crystal's_with_r²SCAN's_phonons_in_meV": -794, "change_of_the_gap_with_temperature_near_300_K_with_r²SCAN's_phonons_in_meV/K": -0.814, "change_of_the_gap_with_temperature_near_300_K_at_a_fixed_lattice_with_r²SCAN's_phonons_in_meV/K": -0.474, "zero-point_shift_of_the_gap_at_a_fixed_lattice_with_r²SCAN's_phonons_in_meV": -566, "shift_of_the_gap_at_300_K_at_a_fixed_lattice_with_r²SCAN's_phonons_in_meV": -623, "band_gap_at_300_K_with_r²SCAN's_phonons_in_eV": 4.89, "Fröhlich_coupling_α_of_the_more_strongly_coupled_carrier_with_r²SCAN's_phonons": 4.0}, "structure": {"cell": {"a": 4.204}, "sites": [["Mg", "4a", 0, 0, 0], ["O", "4b", 0.5, 0.5, 0.5]], "relaxed_in": "r²SCAN", "starting_structure": "a measured one from the Crystallography Open Database"}, "notes_on_the_results": {"notes": ["The gap with temperature, by the non-adiabatic theory of Allen, Heine and Cardona in VASP, with r²SCAN's electrons and harmonic phonons in the ground state's own cell. Between the ground state's band edges this calculation has a gap of 5.66 eV.", "At a fixed lattice, zero-point motion moves the valence edge (at Γ) by +335 meV and the conduction edge (at Γ) by −231, and so the gap by −566. At 300 K these are +361, −263 and −623 meV.", "For comparison, the long-range field of polar phonons alone would bind a hole by 352 meV (α = 4, with ⟨√m⟩² = 1.9 electron masses), and an electron by 155 meV (α = 1.7, with ⟨√m⟩² = 0.37 electron masses). That is Fröhlich's αħω, with ε∞ = 3.0, ε₀ = 9.9 and a mean polar phonon of 89 meV. The Born charges and ε∞ are by perturbation theory in our DFT code, with r²SCAN.", "The phonons' mean energy is 49 meV. The atoms' root mean square displacements along one axis at 0 and 300 K are, in pm: O 5.1 and 6.3; Mg 4.7 and 6.3.", "The thermal expansion is by the quasi-harmonic approximation to first order, in the learned potential PET-OMAD, on a structure that the potential relaxed and DFT didn't. Put on the ground state's own cell, it changes the volume by +1.19% at 0 K and +1.70% at 300 K. In r²SCAN that moves the gap by −120 and −171 meV, with a slope of −0.339 meV/K near 300 K. A second learned potential, PET-MAD, gives its own expansion, likewise of a structure that it relaxed, by which the gap in r²SCAN moves by −127 and −176 meV, with a slope of −0.337 meV/K. Such potentials' expansions are typically 10 to 20% off measurement.", "In all, the gap lies −686 meV from the static crystal's at 0 K, and −794 meV at 300 K. Near 300 K it changes by −0.814 meV/K: −0.474 by vibrations and −0.339 by expansion. With r²SCAN's static gap of 5.68 eV, that leaves 4.89 eV at 300 K.", "The phonons were calculated in one supercell, of 54 atoms and with one wave vector for its electrons, and interpolated to a mesh of 38×38×38, with a correction for longer polar waves. Halving that mesh moves the shifts at 0 and 300 K by 8 and 12 meV, and the slope by 0.04 meV/K. The sum's broadening, of 20 meV, makes the polar phonons' part of the slope a tenth or two too steep."], "on_the_method": {"caveats": ["A second learned potential, PET-MAD, gives its own expansion, likewise of a structure that it relaxed, by which the gap in r²SCAN moves by −127 and −176 meV, with a slope of −0.337 meV/K. Such potentials' expansions are typically 10 to 20% off measurement."]}}, "run_times": {"this_calculation": ["Our DFT code, r²SCAN single point, 8 runs (2 atoms): from 1 s (8×8×8 k-mesh) to 5 s (2,000 k-points) on 4 vCPUs (Intel Xeon), summing to 22 s.", "Our DFT code, r²SCAN DFPT permittivity and Born charges with their ground state (2 atoms, 8×8×8 k-mesh, 8×8×8 k-mesh for the field's response in a reduced basis): 8 s on 4 vCPUs (Intel Xeon).", "The learned potential PET-OMAD, relaxation, and quasi-harmonic phonons in supercells (2-atom unit cell): 35 s on 4 vCPUs (AMD EPYC).", "Our DFT code, r²SCAN single point with band energies, 7 runs (2 atoms, bands at 51 k-points): from 1 s to 6 s (both of those: 8×8×8 k-mesh) on 4 vCPUs (Intel Xeon), summing to 12 s.", "The learned potential PET-MAD, relaxation, and quasi-harmonic phonons in supercells (2-atom unit cell): 41 s on 4 vCPUs (AMD EPYC)."]}}